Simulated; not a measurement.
{"formula": "Sc6Fe2Sn", "space_group": "Immm", "property": "relaxed structure and formation energy", "method": {"name": "r²SCAN", "program": "dft", "known_error": "On magnetic metals in our tests, it missed measured formation enthalpies by 0.08 eV per atom and volumes by 2% on average. Its competing phases and elements may have used any of our builds. Put on one zero, their energies agreed within 0.13 meV per atom in nine of ten, but about one magnetic run in fifty ended in another state."}, "notes": ["A learned potential took the relaxation's first steps, and DFT finished it. No distortion of lower symmetry was looked for, except any that an order of spins or orbitals brings, so the crystal may be unstable against one.", "The values with spin–orbit coupling rest on a further run, with no atom moved and the spins started along c. All the others leave it out.", "The hull is built from a list of measured and predicted phases of these elements, in the same method. Most of those were relaxed by a learned potential and then loosely by DFT, which in a few left the potential's cell as it was.", "In our tests the cohesive energies of 22 transition metals missed by 0.4 eV per atom on average, and a compound carries its elements' errors in proportion.", "The states at the Fermi level are averaged over about 0.1 eV.", "A label such as Sc1 counts that element's sites, in the structure's order.", "The formation energy is relative to hcp Sc (ferromagnetic in r²SCAN, unlike the real metal; the moments lower that metal by about 40 meV per Sc atom), ferromagnetic bcc Fe and grey Sn.", "Our list of phases has no other structure of this formula, so none was compared.", "r²SCAN puts the magnetic metals Cr, Fe and Co too low in energy beside many of their compounds, so one that has been made can seem unstable, most of all where that element is among its competing phases. In our tests, the formation energies of CoSb, Co₂P, Zr₂Co, HfCo₂, FeGe, FeSi and Cr₃Si lay about 0.1 to 0.2 eV per atom above measured ones, but those of Pt's alloys with Cr or Fe (CrPt₃, FePt, FePt₃ and Fe₃Pt) lay about as far below. r²SCAN puts grey tin, the reference for Sn, about 0.1 eV per atom too far below white tin, the metal (against the real difference in Mehl et al., arXiv:2010.07168). So a metal's formation energy can be about 0.1 eV too high for each Sn atom, as our fit to measured intermetallics also finds, with a wide scatter. That changes its energy above the hull only where elemental Sn is a competing phase.", "r²SCAN can give a metal moments that are too large, or that the real one lacks, and can choose the wrong order."], "values": {"formation_energy_eV_per_atom": -0.23, "energy_above_hull_meV_per_atom": 51, "cohesive_energy_eV_per_atom": 4.31, "band_gap_eV": 0.0, "states_at_fermi_level_per_eV_per_atom": 0.73, "unenhanced_sommerfeld_coefficient_mJ_per_K2_per_mol_of_atoms": 1.72, "density_g_per_cm3": 4.4, "volume_Å3_per_atom": 20.95, "magnetic_order": "ferromagnetic", "kind_of_order_is_decided_in_this_method": true, "net_moment_μB_per_formula_unit": 1.47, "formation_energy_with_spin_orbit_eV_per_atom": -0.23, "band_gap_with_spin_orbit_eV": 0.0, "states_at_fermi_level_with_spin_orbit_per_eV_per_atom": 0.73, "dimensions_of_bonding": 3, "is_polar": false, "nearest_neighbours_Å": {"Fe–Fe": 2.16, "Sc–Fe": 2.62, "Sc–Sn": 2.96}, "neighbours": {"Sc1": "3 Fe (1 at 2.62 and 2 at 2.77 Å), 9 Sc at 3.15 to 3.53 Å and 1 Sn at 3.20 Å", "Sc2": "2 Fe at 2.66 and 2.88 Å, 2 Sn at 2.96 and 3.13 Å and 8 Sc at 3.15 to 3.41 Å", "Sc3": "3 Fe (2 at 2.79 and 1 at 3.04 Å), 2 Sn at 3.05 and 3.39 Å and 9 Sc at 3.26 to 3.41 Å", "Fe1": "1 Fe at 2.21 Å, 8 Sc (2 at 2.66, 4 at 2.77 and 2 at 3.04 Å) and 1 Sn at 3.34 Å", "Fe2": "1 Fe at 2.16 Å and 8 Sc (2 at 2.62, 4 at 2.79 and 2 at 2.88 Å)", "Sn1": "8 Sc (4 at 2.96 and 4 at 3.05 Å) and 2 Fe at 3.34 Å", "Sn2": "12 Sc (4 at 3.13, 4 at 3.20 and 4 at 3.39 Å) [icosahedron]"}, "lowest_mixture_of_other_formulas": [{"formula": "Sc3Sn", "space_group": "P6_3/mmc", "share_of_atoms": 0.444, "formation_energy_eV_per_atom": -0.509, "structure_is_from": "the Materials Project"}, {"formula": "ScFe2", "space_group": "Fd-3m", "share_of_atoms": 0.333, "formation_energy_eV_per_atom": -0.164, "structure_is_from": "the Materials Project"}, {"formula": "Sc", "share_of_atoms": 0.222}], "energy_above_that_mixture_meV_per_atom": 51}, "structure": {"cell": {"a": 8.899, "b": 8.982, "c": 9.437}, "sites": [["Sc", "8l", 0, 0.2033, 0.1868], ["Sc", "8m", 0.2839, 0, 0.2384], ["Sc", "8n", 0.3114, 0.2835, 0], ["Fe", "4e", 0.1243, 0, 0], ["Fe", "4i", 0, 0, 0.3854], ["Sn", "2b", 0, 0.5, 0.5], ["Sn", "2d", 0.5, 0, 0.5]], "relaxed_in": "r²SCAN", "before_relaxation": {"source": "a calculated one from the Alexandria database", "space_group": "Immm", "cell": {"a": 8.848, "b": 8.881, "c": 9.36}, "sites": [["Sc", "8l", 0, 0.2025, 0.1868], ["Sc", "8m", 0.2776, 0, 0.2352], ["Sc", "8n", 0.3083, 0.2857, 0], ["Fe", "4e", 0.1237, 0, 0], ["Fe", "4i", 0, 0, 0.3858], ["Sn", "2b", 0, 0.5, 0.5], ["Sn", "2d", 0.5, 0, 0.5]]}}, "notes_on_the_results": {"notes": ["The relaxed crystal is itself among the listed phases, one from Alexandria."]}, "run_times": {"relaxation_and_ground_state": ["The learned potential PET-OMat, first guess at the structure, which DFT may not use (18 atoms): 8 s on 4 vCPUs (AMD EPYC).", "r²SCAN single point, 2 runs (18 atoms): 22 s (5×5×5 k-mesh, light settings) and 25 s (3×3×3 k-mesh, spin-polarised) on 4 vCPUs (AMD EPYC).", "r²SCAN single point, 31 runs (spin-polarised): from 14 s (18 atoms, 5×5×5 k-mesh, light settings) to 3.6 min (72 atoms, 64 k-points) on 16 vCPUs (AMD EPYC), summing to 29 min.", "r²SCAN relaxation, 2 runs (spin-polarised): 38 s (18 atoms, 108 k-points, 8 steps) and 2.0 min (36 atoms, 128 k-points, 5 steps) on 16 vCPUs (AMD EPYC).", "r²SCAN single point, 2 runs (18 atoms, spin-polarised, light settings): 32 s (108 k-points) and 39 s (128 k-points) on 16 vCPUs (AMD EPYC).", "r²SCAN single point with band energies (18 atoms, 256 k-points, bands at 102 k-points, spin-polarised): 58 s on 16 vCPUs (AMD EPYC).", "r²SCAN single point with density of states (18 atoms, 4×4×4 k-mesh, 8×8×8 k-mesh for the density of states, spin-polarised): 40 s on 16 vCPUs (AMD EPYC).", "r²SCAN+SOC single point with density of states (18 atoms, 4×4×4 k-mesh, 8×8×8 k-mesh for the density of states): 2.2 min on 16 vCPUs (AMD EPYC).", "Together these used 9.8 vCPU-hours."]}}